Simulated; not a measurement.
{"formula": "TmAlGe", "space_group": "Cmcm", "property": "Seebeck coefficient against doping and temperature", "of": {"carriers": "electrons"}, "method": {"name": "Boltzmann equation at a constant relaxation time, on r²SCAN's bands with spin–orbit coupling", "program": "VASP 6.6.1 and BoltzTraP2 26.3.1", "known_error": "In our tests on six undoped semimetals at 300 K, it had the wrong sign in four, and missed the measured coefficients by 9 to 177 μV/K. In later tests with our DFT code on ScAs and WSi₂, whose bands overlap by over 1 eV, it had the right signs, and missed their small coefficients by up to 7 μV/K. Our only test on a doped crystal whose bands overlap by over 0.1 eV in r²SCAN was Cu₃SbSe₄, which is really a semiconductor, and there it missed measured coefficients by up to 340 μV/K."}, "notes": ["The bands are VASP's, with its own PAW files, since our DFT code can't give spin–orbit coupling with the PAW files that we made to hold 4f in the core. So their gap without the coupling can differ from the ground state's.", "Each mass is that of one parabolic band with as many electrons and the same conductivity or Seebeck coefficient. Those are of the electrons alone, and count the undoped crystal's own among them. The Seebeck mass is null where no such band was found.", "The values without an axis are for grains of all orientations side by side.", "While one sign of carrier conducts, the coefficient depends on how the relaxation time changes with energy, and not on its length. The second set of values has scattering in proportion to the density of states, which in doped crystals missed measurements by more, nearly always falling short, and sometimes had the wrong sign. Among undoped semimetals it had the measured sign in CoSi, NbP, NbAs, TaAs and ScAs, but on r²SCAN's bands not in Fe₂VAl.", "Doping only moves the Fermi level in the static crystal's bands, which is crude at 10²¹ per cm³. Phonon drag and polarons are left out, and whether the crystal can be so doped or so heated isn't calculated.", "The remaining notes are on the crystal's structure and ground state.", "Tm is calculated as trivalent, with its 4f electrons held in the core, so their moment and levels are left out. Its PAW file is pslibrary's, regenerated with an added f projector that was set by agreement with VASP."], "caution": "Some of these results are doubtful; see the notes after them.", "structure": {"cell": {"a": 4.004, "b": 10.286, "c": 5.67}, "sites": [["Tm", "4c", 0, 0.3108, 0.25], ["Al", "4a", 0, 0, 0], ["Ge", "4c", 0, 0.6081, 0.25]], "relaxed_in": "r²SCAN", "starting_structure": "a calculated one from the Materials Project"}, "values": {"seebeck_coefficient_microvolt_per_K": null}, "ground_state": {"method": "r²SCAN", "program": "our DFT code", "energy_above_hull_meV_per_atom": 0, "magnetic_order_without_4f_moments": "none"}, "notes_on_the_results": {"notes": ["The interpolation misses further points by about 17 meV, which is more than our check allows. So the figures are only a guide, and aren't counted as this crystal's values.", "The undoped crystal's own electrons and holes change the coefficient by 10 μV/K or more up to 10²¹ per cm³ at 300 K, up to 10²¹ at 600 K and up to 10²¹ at 900 K, and the second set's often at heavier doping and lower temperature too. Those values, of which some even have their sign reversed, hang on the overlap, and on giving electrons and holes the same relaxation time. r²SCAN can close a real gap.", "The bands have an overlap of 1.91 eV, against an overlap of 1.85 eV without spin–orbit coupling. A narrow gap or an overlap can change much with the method, and these results with it. The 4f electrons of Tm are held in the core. That leaves out their moments, which would scatter the carriers, and their levels, which may lie in the gap and trap them.", "Within 0.3 eV of their bottom, the conduction bands have minima at a point near k = (0.44, 0.21, 0.17) (8 valleys) and at a point near k = (0.55, 0.01, 0.29) (4 valleys, 0.08 eV higher). Here k is in the reciprocal axes of the conventional cell. Valleys with a barrier of under 15 meV between them count as one.", "BoltzTraP2 interpolated the bands from 858 k-points that symmetry leaves distinct, and misses further points in and around the overlap by about 17 meV.", "If the real crystal has a gap, even HSE06 may leave it too narrow or closed, since the structure was relaxed without one, which can move the bonds that set it.", "The undoped values hang on the overlap, and the coefficient above all on the assumption that electrons and holes have the same relaxation time. At 300 K the two sets disagree even in its sign, so the bands alone don't settle it.", "No doping that was calculated gives the coefficient the carriers' own sign, so they have no power factor."]}, "run_times": {"this_property": ["VASP, r²SCAN single point, 2 runs (6 atoms): 31 s (48 k-points, light settings) and 2.4 min (384 k-points) on 4 vCPUs (AMD EPYC).", "VASP, r²SCAN single point with band energies (6 atoms, 384 k-points, bands at 190 k-points): 2.5 min on 16 vCPUs (Intel Xeon).", "VASP, r²SCAN+SOC single point with band energies, 4 runs (6 atoms, 400 k-points): from 13 min (bands at 70 k-points) to 28 min (bands at 287 k-points) on 16 vCPUs (Intel Xeon), summing to 96 min.", "BoltzTraP2, band interpolation and Boltzmann transport (6 atoms, 9 bands, 858 irreducible k-points): 54 s on 4 vCPUs (AMD EPYC).", "BoltzTraP2, band interpolation and search for valleys (6 atoms, 9 bands, 858 irreducible k-points): 43 s on 4 vCPUs (AMD EPYC).", "Together these used 27 vCPU-hours."]}}